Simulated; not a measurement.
{"formula": "Cs2SrInSb2", "space_group": "Ibam", "property": "electric field gradients and quadrupole couplings", "method": {"name": "r²SCAN+rVV10", "program": "dft", "known_error": "In our tests on 74 crystals, 83 quadrupole couplings of various elements lay typically 10% from the measured ones, and within 25% four times in five, though small ones can be far off."}, "notes": ["The gradients are for atoms at rest. Vzz is the tensor's principal value of largest size. A coupling is the size of eQVzz/h, for the isotope's tabulated quadrupole moment Q (Stone, IAEA, INDC(NDS)-0833, 2021).", "Spin–orbit coupling is left out, which can move the gradients at and beside In and Sb. In our tests it moved some heavy elements' by next to nothing, and Bi's in Bi₂Se₃ by over half."], "caution": "Some of these results are doubtful; see the notes after them.", "values": {"sites": {"Cs": {"Vzz_1e21_V_per_m2": -4.26, "asymmetry": 0.93, "isotope": "133Cs", "quadrupole_coupling_size_MHz": 0.354, "highest_NQR_line_MHz": 0.069}, "Sr": {"Vzz_1e21_V_per_m2": 3.65, "asymmetry": 0.2, "isotope": "87Sr", "quadrupole_coupling_size_MHz": 26.9, "highest_NQR_line_MHz": 4.47}, "In": {"Vzz_1e21_V_per_m2": -3.06, "asymmetry": 0.46, "isotope": "115In", "quadrupole_coupling_size_MHz": 57.1, "highest_NQR_line_MHz": 9.36}, "Sb": {"Vzz_1e21_V_per_m2": -22.4, "asymmetry": 0.89, "Vzz_axis": "at 89° to its shortest bond (to In)", "isotope": "121Sb", "quadrupole_coupling_size_MHz": 294, "highest_NQR_line_MHz": 79.3}}}, "structure": {"cell": {"a": 7.484, "b": 17.494, "c": 7.761}, "sites": [["Cs", "8j", 0.2399, 0.3212, 0], ["Sr", "4a", 0, 0, 0.25], ["In", "4b", 0.5, 0, 0.25], ["Sb", "8j", 0.2323, 0.5981, 0]], "relaxed_in": "r²SCAN+rVV10", "starting_structure": "a calculated one from the Alexandria database"}, "ground_state": {"method": "r²SCAN+rVV10", "program": "dft", "energy_above_hull_meV_per_atom": 87, "magnetic_order": "none"}, "notes_on_the_results": {"notes": ["By Löwdin's projections, Sb's p orbital along the axis of Vzz holds 1.40 electrons, and the two across it 1.18 each on average. These counts move charge from anions to cations, so they compare only between sites with like neighbours, and to about 0.03 electron. In our tests such counts followed large changes of a gradient, but not always those of about 10%.", "At Cs, Sr and In, a coarser mesh of k-points may change the gradient by up to a quarter, or by 0.04 × 10²¹ V/m² where it is small.", "Where the asymmetry is near 1, Vzz's sign and axis say little."]}, "run_times": {"this_property": ["r²SCAN+rVV10 single point with electric field gradients, 2 runs (12 atoms): 28 s (200 k-points) and 29 s (392 k-points) on 16 vCPUs (Intel Xeon).", "r²SCAN+rVV10 single point (12 atoms, 200 k-points): 39 s on 16 vCPUs (Intel Xeon).", "Together these used 26 vCPU-minutes."]}}